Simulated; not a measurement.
{"formula": "Ti2Ir2GaAl", "space_group": "P-6m2", "property": "plasma frequency and Fermi velocity", "method": {"name": "r²SCAN", "program": "The DFT code and BoltzTraP2 26.3.1", "known_error": "In our tests on 28 metals, its plasma frequencies missed the measured ones by 13% in the median and were mostly too high, most of all in the magnets Fe and FeSn, at 1.7 and 2.6 times the measured."}, "notes": ["BoltzTraP2 interpolated the bands from 3932 irreducible k-points. The sums over the Fermi surface are at 300 K, without spin–orbit coupling, averaged over magnetic domains. The plasma frequency is Drude's, unscreened. All electrons are taken to have one mean free path λ, which isn't calculated. Correlations that make electrons heavier are left out.", "These are the figures of the magnetic order that is given, and can change much with that order."], "caution": "The crystal's structure or ground state is in some doubt; see the notes after the results.", "structure": {"cell": {"a": 4.377, "c": 5.344}, "sites": [["Ti", "2g", 0, 0, 0.2553], ["Ir", "1c", "1/3", "2/3", 0], ["Ir", "1f", "2/3", "1/3", 0.5], ["Ga", "1d", "1/3", "2/3", 0.5], ["Al", "1e", "2/3", "1/3", 0]], "relaxed_in": "r²SCAN", "starting_structure": "a calculated one from the Open Quantum Materials Database"}, "values": {"plasma_frequency_eV": 4.28, "rms_fermi_velocity_1e5_m_per_s": 5.25, "resistivity_times_mean_free_path_1e-16_ohm_m2": 15.2, "lowest_plasma_frequency_eV": 4.17, "highest_plasma_frequency_eV": 4.34, "resistivity_times_mean_free_path_along_best_axis_1e-16_ohm_m2": 14.6, "resistivity_times_mean_free_path_along_worst_axis_1e-16_ohm_m2": 16.5}, "ground_state": {"method": "r²SCAN", "program": "dft", "energy_above_hull_meV_per_atom": 105, "magnetic_order": "antiferromagnetic"}, "notes_on_the_results": {"notes": ["The plasma frequency is 4.34 eV in the ab plane and 4.17 along c, with a root mean square of 4.28. On their own k-mesh, these sums have 0.38 states per eV and atom at the Fermi level.", "The resistivity times λ is 14.6 × 10⁻¹⁶ Ω m² in the ab plane and 16.5 along c, with a harmonic mean of 15.2.", "The remaining notes are on the crystal's structure and ground state.", "DFT often gives a metal weak moments that the real one lacks, so this one's may not be real."]}, "run_times": {"this_property": ["r²SCAN single point with band energies, 16 runs (12 atoms, 864 k-points, spin-polarised): from 50 s (bands at 78 k-points) to 2.2 min (bands at 320 k-points) on 16 vCPUs (AMD EPYC), summing to 23 min.", "BoltzTraP2, band interpolation and Boltzmann transport, 4 runs (12 atoms, 18 bands): from 6 s (78 irreducible k-points) to 17 s (1,268 irreducible k-points) on 4 vCPUs (AMD EPYC), summing to 40 s.", "BoltzTraP2, band interpolation and Boltzmann transport (12 atoms, 18 bands, 3,932 irreducible k-points): 55 s on 32 vCPUs (Intel Xeon).", "Together these used 6.6 vCPU-hours."]}}